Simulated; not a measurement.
{"property": "binding of a point defect to a dislocation", "host": "C", "host_structure": "diamond-cubic", "dislocation": "90° Shockley partial", "burgers_vector": "1/6⟨112⟩, 1.45 Å long", "line": "⟨110⟩", "glide_plane": "{111}", "form": "glide set, with the double-period reconstruction", "defect": "W in place of C", "series": ["Substitutes for C, and its vacancy, at the 90° Shockley partial (double period) in diamond, by defect", "W in place of C at the dislocations of diamond, by dislocation", "Substitutional W at the 90° Shockley partial (double period) in diamond-cubic elements, by host"], "definition": "The defect's energy in the perfect crystal less that at its best place found at the core, each over the same cell without it, so that a positive value means attraction. The defect is defined by the atoms added and removed, and may take any shape. The main value has the Fermi level at the middle of each method's own gap, and on each side the charge that HSE06 makes stable there, among those found. The cores' own bands keep their filling.", "cell": "A periodic cell of 576 atoms, 10.1 Å long along the line, has two straight dislocations of opposite sign, joined by a ribbon of intrinsic stacking fault. Each lies 12 Å from the nearest other, and the cell was strained to cancel its mean stress, except along the line. One dislocation takes the defect.", "method": "Plane-wave PAW DFT in our DFT code, at 0 K, with no vibrations or spin–orbit coupling. Every run has a cutoff of 330 eV (the middle of its fade, and below the program's default for many elements) and Gaussian smearing of 0.01 eV. r²SCAN relaxed the structures, at its own lattice. The values in HSE06 and a dielectric-dependent r²SCAN hybrid (17.3% exact exchange, which is 1/ε∞ in r²SCAN) are single points on those. Each supercell's energy follows our DFT code's search for lower electronic states, magnetic ones included. The reference is a perfect supercell of 576 atoms with the same length along the line. Forces are under 0.02 eV/Å, at the k-point (¼, ¼, ¼). Charged cells have Kumagai and Oba's correction, with r²SCAN's static permittivity (a mean of 5.8), and the two cells are aligned by the potential at the atoms farthest from the cores. A charge counts only where our own test finds its carriers bound to the defect, and not spread through the cell or along a core. A carrier that only a hybrid's own relaxation would trap is missed.", "search": "At the core the learned potential PET-MAD made 79 relaxations, from unlike sites and from random leaps. At each charge of the main search another learned potential relaxed 59 starts. DFT relaxed 16 structures: the lowest of those and some sites picked for their strain or bonding, and at other charges its own lowest. The perfect crystal was searched likewise, with 11 in DFT, some from forms that were found in another supercell.", "known_errors": "This kind of calculation missed its small check against measurements. In Si, r²SCAN binds neutral O 44% and neutral B 90% more strongly than measured, and neutral Au 53% more weakly, though measurements average over sites. A weaker check of sites, mostly against images of nitride alloys, passed with 9 of 10: in eight cases in GaN, AlN and diamond (four from one experiment) r²SCAN puts the solute on the observed side of the core, as its size alone would, and in GaN it picks the dislocation that gathers more Al, but not the one that gathers more Mg. Binding energies in other hosts, and the charge levels, are unchecked. In 15 repeats, a cell with 1.8 times the atoms changed r²SCAN's binding by 0.025 eV (3%) on average, and by up to 0.08 eV (20%) for a charged dopant in GaAs. In 5, a longer line changed it by 0.016 eV (1%) on average. In 29 random cases, two searches from different seeds, one twice as wide and neither with exchanges of atoms, gave main values within 0.05 eV in 25. For a vacancy and an interstitial in SiC they differed by 0.6 and 0.7 eV (19 and 66%). In 6 cases the energy at some charge differed by over 0.1 eV, so the other charges and the levels are less sure. On 67 bindings in 14 semiconductors, r²SCAN in VASP differed by 0.024 eV (2%) on average, and at most by 0.18 eV (43%), for Cu in InP. That leaves out five in which VASP ended in another spin state, and those in which it gave no value. In 58 tests of r²SCAN, PBEsol and RPBE on small cells, these settings gave forces within 0.5% of those at 600 eV with the default cores.", "charge": {"at_the_core": 0, "in_the_perfect_crystal": 0}, "binding_energy_eV": {"r²SCAN": 5.81, "HSE06": 5.7, "dielectric-dependent r²SCAN hybrid": 5.69}, "agreement": "All find attraction. They span 0.12 eV, or 2% of their mean size.", "by_charge": {"+2": {"r²SCAN at the core": "not calculated", "r²SCAN in the perfect crystal": "7 C at 1.82–2.18 Å, 0.0 μB"}, "+1": {"r²SCAN at the core": "5 C at 1.84–2.15 Å, 1.0 μB", "r²SCAN in the perfect crystal": "4 C at 1.86 Å, 1.0 μB", "binding_eV": {"r²SCAN": 5.5, "HSE06": 5.33}}, "0": {"r²SCAN at the core": "5 C at 1.77–2.10 Å, 0.0 μB", "r²SCAN in the perfect crystal": "4 C at 1.86 Å, 2.0 μB", "binding_eV": {"r²SCAN": 5.81, "HSE06": 5.7}}, "−1": {"r²SCAN at the core": "5 C at 1.77–2.12 Å, 1.0 μB", "r²SCAN in the perfect crystal": "4 C at 1.86 Å, 1.0 μB", "binding_eV": {"r²SCAN": 6.26, "HSE06": 6.18}}, "−2": {"r²SCAN at the core": "9 C at 1.97–2.44 Å, 0.0 μB", "r²SCAN in the perfect crystal": "6 C at 1.76–2.12 Å, 0.0 μB", "binding_eV": {"r²SCAN": 7.13, "HSE06": 7.06}}, "−3": {"r²SCAN at the core": "9 C at 1.98–2.43 Å, 1.0 μB, but not stable while the clean core is neutral, so the core itself may hold these carriers", "r²SCAN in the perfect crystal": "7 C at 1.75–2.15 Å, 1.0 μB, and metastable, as freeing carriers to a band gains 0.34 eV"}}, "charge_levels": {"about": "Transitions between the charges that count, in eV above the perfect crystal's valence edge, so with no shallow, hydrogen-like ones. HSE06 has only the charges that r²SCAN makes stable, or nearly so, in or near its gap, at the core or in the crystal. The core's are given only within the window in which the clean core stays neutral, as judged by the clean array's bands and by opening a bond to trap two carriers.", "r²SCAN": {"crystal's_gap": 4.38, "in_the_perfect_crystal": {"+1/0": 0.77, "0/−1": 3.72, "−1/−2": 4.3}, "window": [0.01, 3.88], "at_the_core": {"+1/0": 0.46, "0/−1": 3.28, "−1/−2": 3.43}, "binding_eV_with_the_Fermi_level_at_the_window's_ends": [5.5, 6.71]}, "HSE06": {"crystal's_gap": 5.29, "in_the_perfect_crystal": {"+2/+1": 0.41, "+1/0": 1.29, "0/−1": 4.28, "−1/−2": 4.8, "−2/−3": 5.28}, "window": [0.01, 4.81], "at_the_core": {"+1/0": 0.92, "0/−1": 3.79, "−1/−2": 3.93}, "binding_eV_with_the_Fermi_level_at_the_window's_ends": [4.94, 7.06]}}, "by_place": {"about": "r²SCAN's binding at each unlike place that it relaxed, with the charge 0 there and in the perfect crystal.", "columns": ["x from the core's middle (Å)", "y", "the clean site's volume (% over the crystal's)", "nearest atoms", "binding (eV)"], "rows": [[0.1, 0.0, 3.7, "5 C at 1.77–2.10 Å, with 0 μB, for 2 in the crystal", 5.81], [0.0, 0.0, 3.4, "5 C at 1.77–2.10 Å, with 0 μB, for 2 in the crystal", 5.73], [1.5, 1.8, 11.8, "4 C at 1.90–1.95 Å", 4.73], [0.1, -0.5, 2.6, "5 C at 1.74–2.14 Å, with 0 μB, for 2 in the crystal", 2.98], [5.8, -6.2, -0.3, "4 C at 1.86 Å", -0.12, "between the dislocations"], [-1.3, -2.1, -7.9, "7 C at 1.82–2.17 Å, with 0 μB, for 2 in the crystal", -1.16]]}, "structures_in_r²SCAN": {"about": "Of the main states. Atoms are given in Å from the guest, with z along the line, and at the core y normal to {111}. The crystal's nearest neighbours are 1.54 Å apart. A Löwdin charge depends on its basis, and suits only a comparison of the two places.", "clean_core": {"period_ang": 5.03, "in_5.03_ang_of_line": {"rings_of_3_4_5_or_7_atoms": {"5": 4, "7": 8}, "atoms_without_their_four_usual_neighbours": {}}, "shortest_and_longest_bonds_ang": {"C–C": [1.48, 1.71]}, "least_and_greatest_bond_angle_deg": [94, 133]}, "at_the_core": {"ang_from_the_core's_middle": 0.1, "side": "level with its middle", "clean_site's_Voronoi_volume_percent_over_the_crystal's": 3.7, "clean_site's_neighbours": {"C": 4}, "electron's_potential_energy_at_the_clean_site_over_the_far_atoms'_eV": -0.03, "nearest_atoms": "5 C at 1.77–2.10 Å", "ang_off_its_site": 0.45, "host_atoms_that_moved_over_0.3_bonds": 1, "Lowdin_charge_e": 0.92, "moment_added_to_the_cell_muB": 0.0, "atoms": ["W 0.00 0.00 0.00", "C 0.00 -0.88 -1.54", "C -0.07 1.84 -0.16", "C 0.41 -0.78 1.74", "C 1.96 -0.72 -0.17", "C -1.98 -0.67 -0.11", "C -0.86 2.07 1.14", "C 0.04 -2.22 1.22", "C 1.50 2.06 -0.16", "C -0.86 2.10 -1.42", "C -0.52 -0.13 2.63", "C -0.49 -0.12 -2.65", "C 0.01 -2.30 -1.43"]}, "in_the_perfect_crystal": {"nearest_atoms": "4 C at 1.86 Å", "ang_off_its_site": 0.01, "host_atoms_that_moved_over_0.3_bonds": 0, "Lowdin_charge_e": 0.85, "moment_added_to_the_cell_muB": 2.0, "guest's_Hirshfeld_moment_muB": 1.3, "relaxation_volume_from_the_cell's_pressure_ang3": 15.5, "atoms": ["W 0.00 0.00 0.00", "C 0.89 -0.63 1.51", "C 0.89 -0.63 -1.51", "C -1.76 -0.63 0.00", "C 0.01 1.86 0.00", "C 0.02 -0.02 -2.58", "C 0.02 -0.02 2.58", "C -2.25 -0.02 -1.28", "C -0.74 2.13 -1.28", "C -2.25 -0.02 1.28", "C -0.74 2.13 1.28", "C 1.49 2.13 0.00", "C -1.51 -2.11 0.00", "C 2.25 -0.02 1.31", "C 2.25 -0.02 -1.31", "C 0.77 -2.11 -1.31", "C 0.77 -2.11 1.31"]}}, "run_times": ["r²SCAN relaxation of the host alone in the dipole's cell, with a search for lower electronic states, in our DFT code (576 atoms): 310 s on 8 vCPUs (AMD EPYC).", "a search of a defect's sites and shapes, with the learned potential PET-MAD, 2 runs (576 atoms): 322 to 523 s each on 16 vCPUs (Intel Xeon).", "r²SCAN relaxation of the defect in the dipole's cell, with a search for lower electronic states, in our DFT code, 16 runs (576 atoms): 21 to 61 s each on one H100.", "relaxations with a learned potential, and not DFT, 12 runs (576 atoms): 6 to 23 s each on one shared H100.", "r²SCAN relaxation of the host after the guest has left, in the dipole's cell, with a search for lower electronic states, in our DFT code, 7 runs (576 atoms): 14 to 16 s each on one H100.", "HSE06 single point of the defect in the dipole's cell, with a search for lower electronic states, in our DFT code, 5 runs (576 atoms): 25 to 42 s each on one H100.", "HSE06 single point of the host alone in the dipole's cell, with a search for lower electronic states, in our DFT code (576 atoms): 22 s on one H200.", "r²SCAN relaxation of carriers that the clean core traps, in the dipole's cell, with a search for lower electronic states, in our DFT code, 2 runs (576 atoms): 314 to 429 s each on 8 vCPUs (AMD EPYC).", "dielectric-dependent r²SCAN hybrid single point of the defect in the dipole's cell, with a search for lower electronic states, in our DFT code (576 atoms): 44 s on one H100.", "dielectric-dependent r²SCAN hybrid single point of the host alone in the dipole's cell, with a search for lower electronic states, in our DFT code (576 atoms): 29 s on one H100.", "r²SCAN relaxation of the host alone in the perfect supercell, with a search for lower electronic states, in our DFT code (576 atoms): 261 s on 8 vCPUs (AMD EPYC).", "r²SCAN relaxation of the defect in the perfect supercell, with a search for lower electronic states, in our DFT code, 11 runs (576 atoms): 18 to 75 s each on one H100.", "HSE06 single point of the defect in the perfect supercell, with a search for lower electronic states, in our DFT code, 6 runs (576 atoms): 24 to 47 s each on one H100.", "HSE06 single point of the host alone in the perfect supercell, with a search for lower electronic states, in our DFT code (576 atoms): 25 s on one H200.", "dielectric-dependent r²SCAN hybrid single point of the defect in the perfect supercell, with a search for lower electronic states, in our DFT code (576 atoms): 45 s on one H100.", "dielectric-dependent r²SCAN hybrid single point of the host alone in the perfect supercell, with a search for lower electronic states, in our DFT code (576 atoms): 42 s on one H200."]}